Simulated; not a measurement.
{"subject": "InGaZnO₄ with La on 11.1% of the Ga sites (1.4×10²¹ cm⁻³)", "series": ["Dopants on 11.1% of the Ga sites of InGaZnO₄ (1.4×10²¹ cm⁻³)", "La on Ga in InGaZnO₄"], "host": {"name": "InGaZnO₄", "space_group": "R3m", "conventional_vectors_ang": {"a": [-1.655, 2.867, 0.0], "b": [3.311, 0.0, 0.0], "c": [0.0, 0.0, -25.765]}, "about": "Its lattice was relaxed beforehand in our DFT code, with r²SCAN. It's a crystal with its Ga and Zn in separate layers. Real IGZO has those mixed, and in transistors is mostly amorphous.", "conduction_edge_at": "Γ", "valence_edge_at": "0.33 of the way from Γ to Z"}, "cell": {"about": "One neutral dopant in a periodic cell with the undoped lattice, so the dopants form an ordered array, all of them substitutional, with no pairs, clusters or compensating defects. It doesn't show whether so much can be dissolved, or how much of it would be active in a real sample. In particular, one neutral dopant can't form a negative DX centre by taking another's electron.", "formula": "Zn9In9Ga8O36La", "nearest_dopants_apart_ang": 9.9, "vectors_ang": [[-4.966, 8.601, 0.0], [9.932, 0.0, 0.0], [4.966, -0.956, -8.588]]}, "structure": {"method": "r²SCAN in VASP 6.6.1 (our patched build), on a k-mesh of 3×3×3, through Γ, with our own optimiser. PBEsol first relaxed 6 starts with no symmetry in a cell of 63 atoms: the dopant on its site, with its neighbours moved out or in, with a bond broken in either of two ways, and shaken. r²SCAN then relaxed the lowest few there, each with the symmetry that it nearly had, and the best once more with no symmetry and a bond stretched. A form with less symmetry is taken only if it's lower by about 0.03 eV. In r²SCAN, a dopant whose valence differs from the replaced atom's began with a moment, and unless one is given lost it, or was lower without it. A hybrid's own relaxation, which wasn't run, might trap a carrier that this leaves free.", "site": "Ga site, beside 5 O", "point_group": "m", "dopant's_move_ang": 0.11, "bonds_ang": ["O 2.219", "O 2.222", "O 2.222", "O 2.286", "O 2.305"], "the_replaced_atom's_bonds_ang": ["O 1.911", "O 1.911", "O 1.911", "O 1.954", "O 1.971"], "atoms_near_the_dopant_ang": ["La 0.000 0.000 0.000", "O 0.000 -2.218 0.064", "O -1.924 1.110 0.072", "O 1.924 1.110 0.072", "O 0.000 -0.007 2.286", "O 0.000 -0.005 -2.305", "Zn -1.730 1.002 -2.492", "Zn 1.730 1.002 -2.492", "Zn 0.000 -2.008 -2.501", "Ga -1.685 2.934 0.113", "Ga 1.685 2.934 0.113", "Ga 1.695 -2.930 0.109", "Ga -1.695 -2.930 0.109", "Ga 3.386 -0.004 0.126", "Ga -3.386 -0.004 0.126", "In -1.664 0.964 3.199", "In 1.664 0.964 3.199", "In 0.000 -1.933 3.227", "O 3.317 -0.025 -1.881", "O -3.317 -0.025 -1.881", "O 0.000 3.818 0.063", "O 3.309 -1.910 0.093", "O -3.309 -1.910 0.093", "O 1.678 -2.881 -1.875", "O -1.678 -2.881 -1.875", "O -1.652 2.892 -1.883", "O 1.651 2.892 -1.883", "O 1.661 -2.851 2.071", "O -1.661 -2.851 2.071", "O -1.621 2.876 2.068", "O 1.621 2.876 2.068", "O 3.323 -0.008 2.084", "O -3.324 -0.008 2.084"], "notes": ["This cell's shape keeps only a mirror of the crystal's symmetry."]}, "lattice_strain": {"method": "r²SCAN in VASP 6.6.1 (our patched build): the doped cell's stress, less the undoped cell's and corrected for the plane waves' cutoff and the forces left on its atoms, over the host's stiffness. This is the strain that would free the cell, to first order, averaged over the dopant's orientations. It includes the free carriers' own effect. The bands below are at the undoped lattice, and the gap's further change is the undoped host's under this strain, in r²SCAN.", "known_error": "Against measured lattices, for 17 dopants in Si, Ge, diamond, GaAs, GaSb and two oxides, the median error in the strain over the dopants' density was 0.25 Å³, or 9%, with every sign right, which passed our check. In those oxides, Nb's in SrTiO₃ was 1% too large, and Sn's in In₂O₃ 37% too small. It has no layered host.", "mean_linear_strain_percent": 0.897, "by_axis_percent": {"across c": 0.944, "along c": 0.802}, "linear_strain_over_the_dopants'_density_ang3": 6.58, "gap's_further_change_eV": -0.101}, "bands": {"method": "Each method is a self-consistent run in VASP 6.6.1 (our patched build) on the structure above, with a Gaussian smearing of 0.08 eV and no spin–orbit coupling. Our own script unfolds its orbitals by projecting them on the host's Bloch states. A doped cell's band edge is where most of the weight of the host's edge state has gone, so the dopant's own states may lie in the gap beyond it. Where the dopant splits degenerate states, an edge or valley is the mean of those that fold onto one k-point of the cell. Changes are from the same cell with no dopant, and an edge's own shift is against the mean potential at the cores of the host's atoms beyond the dopant's neighbours. A share on an atom is that of the weight within all the atoms' spheres. Carriers count as free where over half of their orbital (or 35%, if that gives a whole number of them) lies on the host's few states nearest the edge, or nearly all on its nearest dozen, and the edge itself holds some. Two filled orbitals that share one such state evenly count as one. The plane waves reach 430 eV, with the PAW files Ga_d_GW, In_d_GW, La_GW, O_GW and Zn_GW. The array folds host states near the conduction edge onto each other, and the dopant's self-consistent potential mixes them. The scattering potential is the root-mean-square matrix element between those that first become nearly level, about 1.51 eV from the edge and 0.73 Å⁻¹ apart, times the cell's volume. Where a second band is nearly level at the same wavevector, the mean includes the element with it too, which may be zero by symmetry. In the Born approximation the rate of scattering between them goes as its square. It isn't a mobility, and says nothing of scattering between other states. It's left out where the dopant mixes them strongly with further levels.", "known_error": "For 11 isovalent dopants in tetrahedral hosts and In₂O₃, HSE06's change of gap, with the lattice free, always had the measured sign, and a median error of 0.02 eV, or 18% (15 to 34% in the meta-GGAs). It missed our check on the differences between one host's dopants. In our tests on F in ZnO and Al in Si, a cutoff of 620 eV with finer grids moved the meta-GGAs' change of gap, Fermi level and mass by at most 1%. For Al in 54 atoms of Si, a finer k-mesh moved HSE06's by 3%, 1% and under 1%. The array's shape matters. For 147 dopants in two shapes of cell, scaled to one concentration, r²SCAN's change of gap differed by a median of 0.012 eV (28% of it), and for one in ten by over 0.04 eV, or more than its own size. ", "HSE06, a screened hybrid": {"k_mesh": "2×2×2, shifted off Γ", "spin": "It was run without spin.", "outcome": "It gives no free carriers.", "undoped_gap_eV": 2.995, "gap_change_eV": 0.11, "conduction_edge": {"shift_eV": 0.146, "weight_kept_percent": 90, "on_the_dopant_percent": 0.9}, "valence_edge": {"shift_eV": 0.036, "weight_kept_percent": 91, "on_the_dopant_percent": 0.2}, "gap_between_the_cell's_filled_and_empty_bands_at_the_k_points_run_eV": 3.101, "conduction_band_at_the_level_that_one_electron_for_each_dopant_would_reach": {"slope_over_the_undoped_band's": 1.0, "with_only_the_seven_nearest_put_down_to_the_array": 0.99, "with_the_array's_own_slowing": 0.97, "weight_kept_percent": 91, "on_the_dopant_percent": 1.3, "mostly_in_its_shell": "f", "on_the_replaced_atom_when_undoped_percent": 1.8}, "scattering_potential_for_electrons_eV_ang3": 55.0}, "r²SCAN, a meta-GGA": {"k_mesh": "5×5×5, through Γ", "spin": "It was run without spin.", "outcome": "It gives no free carriers.", "undoped_gap_eV": 1.749, "gap_change_eV": 0.13, "conduction_edge": {"shift_eV": 0.155, "weight_kept_percent": 89, "on_the_dopant_percent": 1.0}, "valence_edge": {"shift_eV": 0.025, "weight_kept_percent": 92, "on_the_dopant_percent": 0.2}, "gap_between_the_cell's_filled_and_empty_bands_at_the_k_points_run_eV": 1.876, "conduction_band_at_the_level_that_one_electron_for_each_dopant_would_reach": {"slope_over_the_undoped_band's": 0.99, "with_only_the_seven_nearest_put_down_to_the_array": 0.98, "with_the_array's_own_slowing": 0.96, "weight_kept_percent": 90, "on_the_dopant_percent": 1.7, "mostly_in_its_shell": "f", "on_the_replaced_atom_when_undoped_percent": 1.8}, "scattering_potential_for_electrons_eV_ang3": 55.0}, "TASK, a meta-GGA made for band gaps": {"k_mesh": "5×5×5, through Γ", "spin": "It was run without spin.", "outcome": "It gives no free carriers.", "undoped_gap_eV": 2.672, "gap_change_eV": 0.126, "conduction_edge": {"shift_eV": 0.152, "weight_kept_percent": 90, "on_the_dopant_percent": 1.1}, "valence_edge": {"shift_eV": 0.026, "weight_kept_percent": 93, "on_the_dopant_percent": 0.1}, "gap_between_the_cell's_filled_and_empty_bands_at_the_k_points_run_eV": 2.795, "conduction_band_at_the_level_that_one_electron_for_each_dopant_would_reach": {"slope_over_the_undoped_band's": 1.0, "with_only_the_seven_nearest_put_down_to_the_array": 0.98, "with_the_array's_own_slowing": 0.96, "weight_kept_percent": 91, "on_the_dopant_percent": 1.9, "mostly_in_its_shell": "f", "on_the_replaced_atom_when_undoped_percent": 2.1}, "scattering_potential_for_electrons_eV_ang3": 60.0}, "LAK, a meta-GGA made for gaps and bonding": {"k_mesh": "5×5×5, through Γ", "spin": "It was run without spin.", "outcome": "It gives no free carriers.", "undoped_gap_eV": 1.981, "gap_change_eV": 0.134, "conduction_edge": {"shift_eV": 0.158, "weight_kept_percent": 89, "on_the_dopant_percent": 1.1}, "valence_edge": {"shift_eV": 0.024, "weight_kept_percent": 93, "on_the_dopant_percent": 0.1}, "gap_between_the_cell's_filled_and_empty_bands_at_the_k_points_run_eV": 2.113, "conduction_band_at_the_level_that_one_electron_for_each_dopant_would_reach": {"slope_over_the_undoped_band's": 0.99, "with_only_the_seven_nearest_put_down_to_the_array": 0.98, "with_the_array's_own_slowing": 0.96, "weight_kept_percent": 90, "on_the_dopant_percent": 1.9, "mostly_in_its_shell": "f", "on_the_replaced_atom_when_undoped_percent": 1.9}, "scattering_potential_for_electrons_eV_ang3": 54.0}, "agreement": "The methods agree on the number of free carriers. At the undoped lattice the gap widens in HSE06, r²SCAN, TASK and LAK."}, "repeat_in_a_second_code": {"method": "This case was drawn to be run in PBEsol in both VASP and Quantum ESPRESSO 7.5 (PseudoDojo's norm-conserving potentials, at 90 Ry), on the same structure and k-points. That tests the programs and potentials, and not the functional or our unfolding, since both take VASP's weights. Nor are these strains predictions, as the atoms aren't at rest in PBEsol.", "gap_change_eV": {"VASP": 0.135, "Quantum ESPRESSO": 0.134, "difference_percent": -1}, "conduction_band's_slope_over_the_undoped_one's": {"VASP": 0.996, "Quantum ESPRESSO": 0.997, "difference_percent": 0}, "scattering_potential_for_electrons_eV_ang3": {"VASP": 53, "Quantum ESPRESSO": 51, "difference_percent": -4}, "linear_strain_over_the_dopants'_density_ang3": {"VASP": 5.93, "Quantum ESPRESSO": 5.94, "difference_percent": 0}}, "run_times": ["PBEsol bands of the doped cell in Quantum ESPRESSO (63 atoms): 1,805 s on 32 vCPUs (Intel Xeon).", "PBEsol bands of the undoped cell in Quantum ESPRESSO (63 atoms): 1,118 s on 32 vCPUs (AMD EPYC)."]}